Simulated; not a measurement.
{"step": "Si3H8* → SiH3SiH2* + SiH3*", "covered_by": "Me-amd*, 5 in the cell, or 3.2 a nm²", "abbreviations": {"Me-amd": "N,N'-dimethylacetamidinate, C4H9N2"}, "face": "CoSi(100)", "about": "Part of a network of reactions for the thermal atomic layer deposition of CoSi on itself. The slab was cut from the crystal at rev-vdW-DF2's lattice (a = 4.419 Å), and is 7.5 Å thick, with its lowest 50% of atoms held and Co and Si outermost. In rev-vdW-DF2 it had the lowest surface energy, by only 1 to 3%, of 29 endings of 6 low-index faces that aren't polar, each in its smallest cell, at chemical potentials midway between those of the film's equilibria with its two neighbouring solids. In rev-vdW-DF2's tests of this slab with Cl, CO and an adatom, a finer k-mesh than the energies' moved an energy of adsorption by up to 0.008 eV (0.5%), a wider cell (where the site was the same) by 0.005 eV (0.3%), and more held layers by 0.01 eV (0.7%), where the percentages are of those energies' mean size. The clean slab has no moment in rev-vdW-DF2, but r²SCAN+rVV10 has a magnetic state that is 20 meV an atom lower, which isn't used.", "method": "Plane-wave PAW DFT in our DFT code. rev-vdW-DF2 made the structures and vibrations, from starts that learned potentials proposed, and r²SCAN+rVV10, optB88-vdW and RPBE are single points on those structures. optB88-vdW is close kin to rev-vdW-DF2, so their agreement shows little. RPBE has no dispersion, so it binds large fragments too weakly, to the slab and to each other. A star marks what is adsorbed. Energies are electronic, with no zero-point energy unless they say so. PET-MAD ran with D3 dispersion. The slab is Co64Si64, with its lowest 64 atoms held, in a cell of 1.56 nm² by 27.5 Å, with a dipole correction. Its k-mesh is 2×2 shifted for structures and 2×2 shifted for energies, which are extrapolated from a Gaussian smearing of 0.2 eV. Each energy had a search for lower electronic states. rev-vdW-DF2's also tested for a magnet, and the other methods have spin only where it found one. In a bond or a structure the slab's atoms are marked (s) and the layer's (l), and z is from the slab's highest atom under the layer alone. Atoms count as bonded within 1.22 times the sum of their covalent radii plus 0.1 Å, and hollows of different stacking aren't told apart. Wavenumbers are with the slab held still, so by the reduced mass the stretch of a bond to one of its atoms is too low, by up to about half where that atom is much the lighter. The layer is held still too, so the stretch of a heavy atom's bond to one of its light atoms can be several times too low. The layer's copies are spectators, and whatever the equation names is added to them. Every structure has that same count, which stay whole on the slab but are arranged anew, and its energy is taken against the layer alone, as its own search arranged it, which needn't be the lowest way. What is added can squeeze the spectators into the rest of a small cell, which can cost more than on a wide face at this coverage. Only a metal atom that is added, bare or in a complex, may bond to spectators, and not if one of its ligands is their like. Any other bond to one counts as another species, and so as another step. Whether such a layer would form, or last at a process's temperature, isn't tested here. Each reactant and product is at its lowest found, in a cell of its own with the whole layer. But Si3H8* was sought by landing the free molecule, so a lower form may lie behind a barrier. A path may pass through such a form, and the values still count from the given one.", "the_layer_alone_in_rev-vdW-DF2": {"copies_by_their_bonds": {"N to 1 Co; N to 1 Si": 5}}, "search": "The learned potential PET-MAD began 18 scans and 40 guesses with the bonds half made, tried tops in 112 further arrangements of the spectators, and refined the lowest. Another search began from a low pose of Si3H8* that DFT had relaxed, and DFT also tried pulling that apart. DFT tried only the lowest few paths, and a lower one may exist. Moves between sites, of the spectators too, are taken to be faster than the step.", "known_errors": ["Against 15 barriers of small molecules on Ru, Rh, Ir and NiAl, derived from measurements (three are those of functionals that match molecular beams, one of them RPBE), the mean absolute error was 0.41 eV (46% of the mean size) in rev-vdW-DF2, 0.50 (55%) in r²SCAN+rVV10, 0.35 (39%) in optB88-vdW and 0.16 (18%) in RPBE. On average rev-vdW-DF2 put the 7 from the gas 0.56 eV (77%) too low, the 5 splittings on the surface 0.29 eV (31%) too low and the 3 recombinations 0.28 eV (22%) too high. In rev-vdW-DF2, 29 differences between them of over 0.2 eV (0.87 on average) were 58% off, and 86% had the right sign. So rev-vdW-DF2 missed our pass mark (0.2 eV and 25%, with differences under 50% off and 85% right in sign). RPBE met it. Trends between faces are barely tested. No measured case had a halogen, a precursor or a large ligand, or was on Mo or a silicide.", "That check is of clean faces. Among spectators only two values were checked, water's binding among O on Ru and CO's barrier to burning among O on Rh (with 0.44 of a layer, against the measured 0.5), and the mean absolute error was 0.18 eV (20% of the mean size) in rev-vdW-DF2, 0.33 (37%) in r²SCAN+rVV10, 0.18 (21%) in optB88-vdW and 0.27 (30%) in RPBE. These are too few for a pass.", "A lower arrangement may exist. A fragment that is no step's reactant has seldom had such a start.", "Of 161 random states and tops on covered faces, a search twice as long from another seed found one lower by over 0.1 eV for 29 (18%), by 1.12 eV at most, and only a higher one for 25. It found one for 1 of the 2 that had none.", "In 14 random cases with no spin in the narrower cells, VASP's r²SCAN+rVV10 gave the saddles' heights over their two ends within 0.008 eV of this program's on average (1.0% of their mean size), and 0.04 eV at worst."], "outcome": "The top is a saddle that was converged on DFT's forces, with a negative curvature along its mode. DFT relaxations from its two sides gave the structures before and after it. Those could stop at 0.05 eV/Å, so either may be a shelf and no true minimum.", "top_above_the_reactants_eV": {"covered": {"rev-vdW-DF2": 1.78, "r²SCAN+rVV10": 1.38, "optB88-vdW": 2.19, "RPBE": 3.33, "range": "1.95 eV, 90% of their mean size (0.81 eV without RPBE)"}, "clean": {"rev-vdW-DF2": 0.4, "r²SCAN+rVV10": 0.49, "optB88-vdW": 0.37, "RPBE": 0.44}}, "top_above_the_free_molecule_eV": {"covered": {"r²SCAN+rVV10": 0.32, "optB88-vdW": 1.32, "RPBE": 4.31, "signs": "agree"}, "clean": {"rev-vdW-DF2": -3.07, "r²SCAN+rVV10": -3.52, "optB88-vdW": -2.78, "RPBE": -1.66}}, "top_above_the_products_eV": {"covered": {"rev-vdW-DF2": 2.4, "r²SCAN+rVV10": 2.25, "optB88-vdW": 2.62, "RPBE": 3.51, "range": "1.26 eV, 47% of their mean size (0.37 eV without RPBE)"}, "clean": {"rev-vdW-DF2": 0.73, "r²SCAN+rVV10": 0.91, "optB88-vdW": 0.56, "RPBE": 0.7}}, "reaction_energy_eV": {"covered": {"r²SCAN+rVV10": -0.87, "optB88-vdW": -0.42, "RPBE": -0.18, "signs": "agree"}, "clean": {"rev-vdW-DF2": -0.33, "r²SCAN+rVV10": -0.43, "optB88-vdW": -0.19, "RPBE": -0.26}}, "rise_of_the_top_from_the_clean_face_eV": {"rev-vdW-DF2": 4.0, "r²SCAN+rVV10": 3.84, "optB88-vdW": 4.1, "RPBE": 5.97, "range": "2.13 eV, 48% of their mean size (0.26 eV without RPBE)", "signs": "agree"}, "entrance": "PET-MAD pressed the molecule through the layer onto the slab and lifted it off in several ways, and DFT relaxed only the highest point of the lowest one or two, with the height of its centre held and springs that keep its bonds from stretching far, which can raise it. A point whose layer then moved by over 0.8 Å is passed over, so the easiest way in may be lower. It lay 6.1 Å from the slab, and at -0.22 eV against the free molecule in rev-vdW-DF2. So no clear barrier over the gas was seen, but the potential may hide one further in. The layer moved by up to 0.5 Å in that relaxation, so a point further in may lie higher.", "rates": {"about": "By transition-state theory, at kT/h over the highest in free energy of the top and the two sides, with no tunnelling, diffusion or count of equivalent paths. Where two fragments meet, a constant is per site, and is to be multiplied by both coverages. The adsorbate's atoms vibrate harmonically on a rigid slab, with imaginary modes and those under 50 cm⁻¹ raised to that, which understates the entropy of what is loosely bound. They leave out the layer's own vibrations and the entropy of its arrangements.", "°C": [200, 300, 400], "forward": {"rev-vdW-DF2_zero_point_change_to_the_top_eV": 0.02, "rev-vdW-DF2_prefactor_over_the_top_at_300_°C_per_s": "3.8e+10", "log10_rate_constant_per_s": {"rev-vdW-DF2": [-8.5, -5.2, -2.9], "r²SCAN+rVV10": [-4.2, -1.7, 0.1], "optB88-vdW": [-12.9, -8.8, -6.0], "RPBE": [-25.0, -18.9, -14.5], "range": [20.8, 17.2, 14.6], "range_without_RPBE": [8.7, 7.1, 6.1]}}, "backward": {"rev-vdW-DF2_zero_point_change_to_the_top_eV": -0.02, "rev-vdW-DF2_prefactor_over_the_top_at_300_°C_per_s": "4.6e+12", "log10_rate_constant_per_s": {"rev-vdW-DF2": [-12.7, -8.3, -5.1], "r²SCAN+rVV10": [-11.1, -6.9, -4.0], "optB88-vdW": [-15.0, -10.2, -6.8], "RPBE": [-24.6, -18.1, -13.5], "range": [13.5, 11.2, 9.5], "range_without_RPBE": [3.9, 3.3, 2.8]}}, "from_the_gas": {"about": "Of an ideal gas that is trapped at every collision, and then either leaves or takes this step, on 15 sites a nm². It assumes a free way to where the path begins, which may be a ready hole in the layer, so the real chance may be orders of magnitude lower.", "collisions_per_site_and_s_at_10_Pa": [8400.0, 7600.0, 7000.0], "log10_chance_per_collision_if_the_way_in_is_free": {"rev-vdW-DF2": [-18.2, -16.3, -15.0], "r²SCAN+rVV10": [-11.7, -11.0, -10.5], "optB88-vdW": [-22.4, -19.8, -18.0], "RPBE": [-54.3, -46.1, -40.4], "range": [42.6, 35.1, 29.9], "range_without_RPBE": [10.7, 8.8, 7.5]}}}, "in_rev-vdW-DF2": {"apart": {"Si3H8*": "Si to 1 Co and 1 Si; H to 1 Co", "SiH3SiH2*": "Si to 2 Co and 2 Si; H to 1 Co (×2); Si to 1 Co", "SiH3*": "Si to 1 Co"}, "along_the_path": {"before": {"eV_against_the_top_on_the_structures_mesh": -0.8, "parting_Si5–Si8_Å": 2.52, "bonded": "Si to 1 Co and 1 Si (×3); H to 1 Co (×3)"}, "top": {"eV_against_the_top_on_the_structures_mesh": 0.0, "parting_Si5–Si8_Å": 3.34, "bonded": "Si to 1 Co; H to 1 Co (×3); Si to 1 Co and 2 Si; Si to 1 Co and 1 Si"}, "after": {"eV_against_the_top_on_the_structures_mesh": -0.11, "parting_Si5–Si8_Å": 3.98, "bonded": "Si to 1 Co and 1 Si (×3); H to 1 Co (×3)"}}, "at_the_top": {"bonds_to_the_slab_Å": {"Si1–Co(s)": [2.26], "H4–Co(s)": [1.51], "Si5–Co(s)": [2.17], "Si5–Si(s)": [2.56, 2.88], "H7–Co(s)": [1.51], "Si8–Si(s)": [2.26], "Si8–Co(s)": [2.42], "H11–Co(s)": [1.62]}, "own_bonds_Å": {"Si1–H2": 1.51, "Si1–H3": 1.49, "Si1–H4": 1.83, "Si1–Si5": 2.33, "Si5–H6": 1.52, "Si5–H7": 1.84, "Si8–H9": 1.49, "Si8–H10": 1.49, "Si8–H11": 1.66}, "bader_charge_e": -0.31, "bader_charges_e": {"Si1": 1.63, "Si5": 0.88, "Si8": 1.52}, "work_function_eV": {"the_layer_alone": 2.56, "with_it": 2.87}, "wavenumbers_cm-1": "92i 166 168 186 192 265 302 343 370 408 447 453 481 565 571 628 662 691 698 746 748 802 923 931 1200 1538 1895 1910 2002 2038 2170 2179 2193", "to_the_nearest_spectators_Å": ["H9–H(l) 1.85", "H7–H(l) 1.88", "H3–C(l) 2.14"], "structure_Å": "Si1 0.00 0.00 1.84; H2 -0.84 0.45 3.01; H3 0.89 -0.98 2.54; H4 -1.31 -1.15 1.26; Si5 1.80 1.45 1.61; H6 2.34 1.78 2.98; H7 2.48 3.08 1.07; Si8 -0.22 4.10 1.83; H9 1.09 4.20 2.51; H10 -1.15 3.62 2.89; H11 -0.69 5.66 1.54; Co(s) -0.85 -0.73 -0.12; Si(s) 0.59 0.86 -0.94; Si(s) 3.21 0.24 -0.15; Co(s) 2.30 2.42 -0.27; Si(s) 0.11 3.24 -0.24; Co(s) -0.83 5.47 -0.07; H(l) 1.71 5.75 3.32; H(l) 4.09 3.55 1.93; C(l) 1.19 -3.09 2.43"}}, "notes": ["Some of the clean face's values are from a cell of another width.", "In RPBE the reactant lies above the free molecule at this structure, so barriers and rates from that state mean little there."], "doubts": ["Some of these results are doubtful; see the notes after them."], "notes_on_the_results": {"doubts": ["On PET-MAD 20 of 56 starts of Si3H8* broke up, so it may split where it reaches the slab, as most of those starts put it in a ready hole in the layer. Its state is only the lowest that stayed whole.", "In rev-vdW-DF2 2 of 4 starts of Si3H8* on the clean face didn't stay as they were. The lowest of those became SiH3SiH2SiH2* + H*, 0.19 eV above the given state, which may be short-lived.", "On PET-MAD 58 of 112 starts of Si3H8* on the clean face broke up, so it may split as it lands. Its state is only the lowest that stayed whole.", "In rev-vdW-DF2 the minimum just after the top is shallow, and lies about 2.29 eV above the products' own states. The way on from there wasn't followed, so the barrier may be too low."]}, "run_times": ["a search for a fragment's layers with the learned potential PET-MAD (248 atoms): 10,028 s on 16 vCPUs (AMD EPYC).", "anneals by molecular dynamics, and relaxations with a learned potential, and not DFT (203 atoms): 44 s on one shared H100.", "relaxations with a learned potential, and not DFT (203 atoms): 2 s on one shared H100.", "rev-vdW-DF2 relaxation of a slab in our DFT code, 4 runs (203 atoms): 464 to 829 s each on 16 vCPUs (AMD EPYC).", "rev-vdW-DF2 single point on a slab in our DFT code, with a search for lower electronic states, 3 runs (203 to 214 atoms): 127 to 4,519 s each on 16 vCPUs (AMD EPYC, Intel Xeon).", "a search for a fragment's poses with the learned potential PET-MAD (139 atoms): 1,536 s on 16 vCPUs (AMD EPYC).", "a search for a step's saddles with the learned potential PET-MAD, 3 runs (139 to 214 atoms): 2,184 to 5,221 s each on 16 vCPUs (AMD EPYC, Intel Xeon).", "a search for a fragment's poses among spectators with the learned potential PET-MAD (214 atoms): 3,127 s on 16 vCPUs (AMD EPYC).", "rev-vdW-DF2 search for a saddle and its ends in our DFT code, with the learned potential PET-MAD choosing the steps, 2 runs (214 atoms): 1,491 to 2,603 s each on 16 vCPUs (AMD EPYC, Intel Xeon).", "r²SCAN+rVV10 single point on a slab in our DFT code, with a search for lower electronic states, 2 runs (203 to 214 atoms): 444 to 975 s each on 16 vCPUs (Intel Xeon).", "optB88-vdW single point on a slab in our DFT code, with a search for lower electronic states, 2 runs (203 to 214 atoms): 118 to 184 s each on 16 vCPUs (AMD EPYC, Intel Xeon).", "RPBE single point on a slab in our DFT code, with a search for lower electronic states, 2 runs (203 to 214 atoms): 82 to 101 s each on 16 vCPUs (AMD EPYC, Intel Xeon).", "rev-vdW-DF2 force constants of an adsorbate by finite differences in our DFT code, 2 runs (214 atoms): 946 to 1,406 s each on 16 vCPUs (AMD EPYC, Intel Xeon)."]}